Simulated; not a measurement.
{"formula": "NaScGa2I6", "space_group": "R3", "property": "orbital make-up of the electronic states", "method": {"name": "r²SCAN+rVV10, with Löwdin's projections of the states", "program": "our DFT code", "known_error": "In our tests on 61 crystals, our DFT code and VASP agreed within 0.05 eV on a centre and 1 point on a share nine times in ten, but another choice of orbitals often changes a share by 10 to 60% of itself, and typically moves a centre by 0.1 eV, or by 0.3 for an early metal's d and 0.7 for a metal's p."}, "notes": ["Our DFT code projects the states on free atoms' orbitals, made orthogonal by Löwdin's method, and our own script averages over energy, so counts and shares are approximate.", "A shell's centre is the mean energy of the middle 80% of its filled states, over all its element's atoms, and its marks are the means around their 10% and 90% points. Its count includes its share of the bonds, so a formally empty shell has one too.", "Energies are from the valence-band top, and states are counted down to −17 eV. A shell may have gaps between its marks, so its centre is a mean and needn't be a level. Weight in a distant band can pull a mark far out, and the centre too.", "The shares of the highest filled and the lowest empty state are means over any states that are degenerate with them. Those within 0.3 eV can differ, since a flatter band nearby can outweigh that state.", "The rest of the states lies in shells that aren't named, such as most elements' outer s, or in no orbital, as between the atoms. Most metals' empty p shells aren't projected on, so their neighbours' counts and shares take in part of that weight.", "The d shell of Sc is wide enough to take in part of the neighbours' states, so its weight in the filled states can be too high.", "These states are calculated without spin–orbit coupling, which would split I 5p.", "The remaining notes are on the crystal's structure and ground state.", "The gap of a halide in r²SCAN+rVV10 is typically 25 to 35% too narrow, by our tests."], "values": {"filled_shells": {"Sc 3d": {"electrons_per_atom": 1.6, "centre_eV": null, "lower_mark_eV": null, "upper_mark_eV": -1.1}, "Ga 4s": {"electrons_per_atom": 1.9, "centre_eV": -3.6, "lower_mark_eV": -5.4, "upper_mark_eV": -0.4}, "Ga 4p": {"electrons_per_atom": 1.1, "centre_eV": null, "lower_mark_eV": null, "upper_mark_eV": -1.7}, "I 5p": {"electrons_per_atom": 5.3, "centre_eV": -2.37, "lower_mark_eV": -3.9, "upper_mark_eV": -1.1}}, "shares_within_0.3_eV_of_the_valence_band_top_percent": {"I 5p": 55, "Ga 4s": 35, "Sc 3d": 7, "Ga 4p": 2, "the rest": 2}, "shares_within_0.3_eV_of_the_conduction_band_bottom_percent": {"Sc 3d": 85, "I 5p": 8, "Ga 4p": 4, "Ga 4s": 1, "the rest": 3}, "shares_of_the_highest_filled_state_percent": {"I 5p": 54, "Ga 4s": 35, "Sc 3d": 7, "Ga 4p": 2, "the rest": 2}, "shares_of_the_lowest_empty_state_percent": {"Sc 3d": 85, "Ga 4p": 8, "I 5p": 4, "the rest": 3}}, "structure": {"cell": {"a": 7.904, "c": 20.639}, "sites": [["Na", "3a", 0, 0, 0], ["Sc", "3a", 0, 0, 0.4947], ["Ga", "3a", 0, 0, 0.3023], ["Ga", "3a", 0, 0, 0.8096], ["I", "9b", 0.0131, 0.3868, 0.2387], ["I", "9b", 0.0495, 0.687, 0.0766]], "relaxed_in": "r²SCAN+rVV10", "starting_structure": "a calculated one from the Alexandria database"}, "ground_state": {"method": "r²SCAN+rVV10", "program": "our DFT code", "energy_above_hull_meV_per_atom": 91, "magnetic_order": "none"}, "notes_on_the_results": {"notes": ["Part of Sc 3d lies far down, among the s bands, which pull its lower mark down to −7.5 eV, and can pull its centre too, which comes out at −2.68 eV, so neither is given as a value.", "Part of Ga 4p lies far down, among the s bands, which pull its lower mark down to −12.5 eV, and can pull its centre too, which comes out at −4.11 eV, so neither is given as a value."]}, "run_times": {"this_property": ["Our DFT code, r²SCAN+rVV10 single point with density of states (10 atoms, 4×4×4 k-mesh, 9×9×9 k-mesh for the density of states): 46 s on 16 vCPUs (Intel Xeon)."]}}